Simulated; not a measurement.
{"formula": "Sr2PdAg3Sn4", "space_group": "P-4m2", "property": "Mössbauer parameters", "of": {"nucleus": "119Sn"}, "method": {"name": "r²SCAN", "program": "dft", "known_error": "In our tests its isomer shifts missed 27 measured ones by 0.12 mm/s on average, and its splittings were typically a quarter off, and too large for tin(II)."}, "notes": ["The parameters are for atoms at rest. Velocities are for the γ ray of 23.87 keV. The splitting has the sign of eQVzz, for the excited level's tabulated quadrupole moment Q of −132 mb (Stone, IAEA, INDC(NDS)-0833, 2021). A site's number counts its element's sites in the structure's order.", "The isomer shift is against CaSnO₃ or SnO₂, from the density at the nucleus by a straight line that is fitted to the measured shifts of 27 sites. How well it ranks similar crystals hasn't been tested.", "Spin–orbit coupling is left out, which can move the gradients at and beside Sn. In our tests it moved some heavy elements' by next to nothing, and Bi's in Bi₂Se₃ by over half."], "structure": {"cell": {"a": 4.693, "c": 11.363}, "sites": [["Sr", "2g", 0, 0.5, 0.239], ["Pd", "1a", 0, 0, 0], ["Ag", "1b", 0.5, 0.5, 0], ["Ag", "2g", 0, 0.5, 0.6414], ["Sn", "1c", 0.5, 0.5, 0.5], ["Sn", "1d", 0, 0, 0.5], ["Sn", "2g", 0, 0.5, 0.8802]], "relaxed_in": "r²SCAN", "starting_structure": "a calculated one from the Alexandria database"}, "values": {"sites": {"Sn1": {"isomer_shift_mm_per_s": 2.23, "quadrupole_splitting_mm_per_s": 1.18, "Vzz_1e21_V_per_m2": -14.2, "asymmetry": 0, "Vzz_axis": "along c"}, "Sn2": {"isomer_shift_mm_per_s": 2.24, "quadrupole_splitting_mm_per_s": 1.16, "Vzz_1e21_V_per_m2": -14.0, "asymmetry": 0, "Vzz_axis": "along c"}, "Sn3": {"isomer_shift_mm_per_s": 1.83, "quadrupole_splitting_mm_per_s": -0.22, "Vzz_1e21_V_per_m2": 2.64, "asymmetry": 0.21, "Vzz_axis": "along c (towards a neighbouring Ag)"}}, "mean_isomer_shift_mm_per_s": 2.03}, "ground_state": {"method": "r²SCAN", "program": "dft", "energy_above_hull_meV_per_atom": 38, "magnetic_order": "none"}, "notes_on_the_results": {"notes": ["At Sn3, a coarser mesh of k-points changes the quadrupole splitting by 0.02 mm/s.", "By Löwdin's projections, Sn1's valence shell holds 1.54 s and 2.88 p electrons, of which the p orbital along the axis of Vzz holds 1.14 electrons, and the two across it 0.87 each on average; Sn2's valence shell holds 1.54 s and 2.88 p electrons, of which the p orbital along the axis of Vzz holds 1.14 electrons, and the two across it 0.87 each on average; Sn3's valence shell holds 1.42 s and 3.09 p electrons, of which the p orbital along the axis of Vzz holds 1.00 electrons, and the two across it 1.04 each on average. These counts move charge from anions to cations, so they compare only between sites with like neighbours, and to about 0.03 electron. In our tests such counts followed large changes of a gradient, but not always those of about 10%. In a few test crystals an s electron was worth about +3.6 mm/s of shift, and a p electron −0.4."]}, "run_times": {"this_property": ["r²SCAN single point with electric field gradients, 2 runs (10 atoms): 23 s (768 k-points) and 28 s (1,620 k-points) on 16 vCPUs.", "r²SCAN single point (10 atoms, 384 k-points): 52 s on 4 vCPUs (AMD EPYC).", "Together these used 17 vCPU-minutes."]}}